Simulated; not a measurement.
{"formula": "Mg6Ag3Zn", "space_group": "P2_1/m", "property": "relaxed structure and formation energy", "method": {"name": "r²SCAN", "program": "dft", "known_error": "On alloys and other crystals with few anions or none in our tests, it missed measured formation enthalpies by 0.05 eV per atom and volumes by 1.5% on average. Its competing phases and elements may have used any of our builds. Put on one zero, their energies agreed within 0.13 meV per atom in nine of ten, but about one magnetic run in fifty ended in another state."}, "notes": ["A learned potential took the relaxation's first steps, and DFT finished it. No distortion of lower symmetry was looked for, except any that an order of spins or orbitals brings, so the crystal may be unstable against one.", "The hull is built from a list of measured and predicted phases of these elements, in the same method. Most of those were relaxed by a learned potential and then loosely by DFT, which in a few left the potential's cell as it was.", "In our tests the cohesive energies of 22 transition metals missed by 0.4 eV per atom on average, and a compound carries its elements' errors in proportion.", "The states at the Fermi level are averaged over about 0.1 eV.", "A label such as Mg1 counts that element's sites, in the structure's order.", "The formation energy is relative to hcp Mg, fcc Ag and hcp Zn.", "Our list of phases has no other structure of this formula, so none was compared."], "values": {"formation_energy_eV_per_atom": -0.139, "energy_above_hull_meV_per_atom": 27, "cohesive_energy_eV_per_atom": 2.17, "band_gap_eV": 0.0, "states_at_fermi_level_per_eV_per_atom": 0.27, "unenhanced_sommerfeld_coefficient_mJ_per_K2_per_mol_of_atoms": 0.63, "density_g_per_cm3": 4.78, "volume_Å3_per_atom": 18.58, "magnetic_order": "none", "dimensions_of_bonding": 3, "is_polar": false, "nearest_neighbours_Å": {"Mg–Ag": 2.78, "Mg–Zn": 2.78, "Mg–Mg": 2.93}, "neighbours": {"Mg1": "7 Ag at 2.84 to 2.96 Å and 5 Mg at 3.00 to 3.30 Å", "Mg2 and Mg5": "4 Ag at 2.80 to 3.05 Å, 3 Zn at 2.89 to 2.93 Å and 7 Mg at 2.98 to 3.37 Å", "Mg3": "8 Mg at 2.93 to 3.00 Å, 4 Ag (2 at 3.21, 1 at 3.24 and 1 at 3.30 Å) and 2 Zn at 3.29 Å", "Mg4": "1 Zn at 2.78 Å, 4 Ag (1 at 2.79, 2 at 2.83 and 1 at 2.90 Å) and 6 Mg (1 at 2.93, 2 at 2.95 and 3 at 3.30 Å)", "Mg6": "5 Ag at 2.78 to 2.88 Å, 1 Zn at 2.84 Å and 8 Mg at 2.95 to 3.54 Å", "Ag1": "8 Mg at 2.79 to 2.89 Å and 3 Ag (2 at 3.30 and 1 at 3.33 Å)", "Ag2": "11 Mg at 2.83 to 3.30 Å and 1 Ag at 3.33 Å", "Ag3": "9 Mg at 2.78 to 3.24 Å and 4 Ag (2 at 3.30 and 2 at 3.36 Å)", "Zn": "10 Mg (8 at 2.78 to 2.93 and 2 at 3.29 Å)"}, "shortest_distances_of_other_pairs_Å": {"Ag–Zn": 3.39, "Zn–Zn": 3.47}, "lowest_mixture_of_other_formulas": [{"formula": "Mg2Ag", "space_group": "Fd-3m", "share_of_atoms": 0.75, "formation_energy_eV_per_atom": -0.16, "structure_is_from": "Alexandria"}, {"formula": "MgZn2", "space_group": "P6_3/mmc", "share_of_atoms": 0.15, "formation_energy_eV_per_atom": -0.165, "structure_is_from": "the Materials Project"}, {"formula": "MgAg", "space_group": "Pm-3m", "share_of_atoms": 0.1, "formation_energy_eV_per_atom": -0.211, "structure_is_from": "the Materials Project"}], "energy_above_that_mixture_meV_per_atom": 27}, "structure": {"cell": {"a": 8.169, "b": 4.721, "c": 10.017, "beta": 105.94}, "sites": [["Mg", "2e", 0.038, 0.25, 0.4059], ["Mg", "2e", 0.2529, 0.25, -0.0074], ["Mg", "2e", 0.3484, 0.25, 0.3018], ["Mg", "2e", 0.4329, 0.25, 0.6057], ["Mg", "2e", 0.6578, 0.25, 0.1957], ["Mg", "2e", 0.8613, 0.25, 0.81], ["Ag", "2e", 0.1432, 0.25, 0.7018], ["Ag", "2e", 0.7385, 0.25, 0.5114], ["Ag", "2e", 0.9595, 0.25, 0.1061], ["Zn", "2e", 0.5559, 0.25, 0.8934]], "relaxed_in": "r²SCAN", "before_relaxation": {"source": "a calculated one from the Alexandria database", "space_group": "P2_1/m", "cell": {"a": 8.075, "b": 4.858, "c": 10.37, "beta": 110.14}, "sites": [["Mg", "2e", 0.0337, 0.25, 0.4179], ["Mg", "2e", 0.2481, 0.25, 0.0063], ["Mg", "2e", 0.3494, 0.25, 0.3246], ["Mg", "2e", 0.4209, 0.25, 0.6272], ["Mg", "2e", 0.6554, 0.25, 0.2035], ["Mg", "2e", 0.8439, 0.25, 0.8246], ["Ag", "2e", 0.1246, 0.25, 0.7168], ["Ag", "2e", 0.7268, 0.25, 0.5225], ["Ag", "2e", 0.96, 0.25, 0.122], ["Zn", "2e", 0.5433, 0.25, 0.9144]]}}, "notes_on_the_results": {"notes": ["No lower state came from starting with parallel spins."]}, "run_times": {"relaxation_and_ground_state": ["The learned potential PET-MAD, first guess at the structure, which DFT may not use (20 atoms): 16 s on 4 vCPUs (AMD EPYC).", "r²SCAN single point (20 atoms, 32 k-points, spin-polarised): 37 s on 4 vCPUs (Intel Xeon).", "r²SCAN single point, 4 runs (20 atoms): from 6 s (96 k-points, light settings) to 24 s (96 k-points, spin-polarised, light settings) on 16 vCPUs, summing to 69 s.", "r²SCAN relaxation, 2 runs (20 atoms): 36 s (96 k-points, 8 steps) and 37 s (240 k-points, 4 steps) on 16 vCPUs (Intel Xeon).", "r²SCAN single point with band energies (20 atoms, 120 k-points, bands at 191 k-points): 28 s on 16 vCPUs (AMD EPYC).", "Together these used 49 vCPU-minutes."]}}